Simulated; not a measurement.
{"formula": "K2TiS3", "space_group": "C2/c", "property": "Seebeck coefficient against doping and temperature", "of": {"carriers": "electrons"}, "method": {"name": "Boltzmann equation at a constant relaxation time, on r²SCAN's bands with spin–orbit coupling and without rVV10", "program": "The DFT code and BoltzTraP2 26.3.1", "known_error": "In our only tests with gaps over 1 eV in r²SCAN, on three oxides and TiCoSb, whose gaps reach 2.2 eV, it fell short of all 14 measured coefficients, typically by a third."}, "notes": ["BoltzTraP2 interpolated the bands from 223 k-points that symmetry leaves distinct, and misses further points near the edges by about 1 meV.", "Each mass is that of one parabolic band with as many electrons and the same conductivity or Seebeck coefficient.", "While one sign of carrier conducts, the coefficient depends on how the relaxation time changes with energy, and not on its length. The second set of values has scattering in proportion to the density of states, which in doped crystals missed measurements by more, nearly always falling short, and sometimes had the wrong sign.", "The highest power factor is sought among the dopings of 10¹⁷ to 10²¹ per cm³ that give the coefficient the carriers' own sign, and leave the Fermi level within 0.5 eV of the gap.", "Doping only moves the Fermi level in the static crystal's bands, which is crude at 10²¹ per cm³. Phonon drag and polarons are left out, and whether the crystal can be so doped or so heated isn't calculated.", "The remaining notes are on the crystal's structure and ground state.", "The gap in r²SCAN+rVV10 is typically 20 to 30% too narrow, by our tests."], "caution": "Some of these results are doubtful; see the notes after them.", "values": {"net_doping_per_cm3": [1e+18, 1e+19, 1e+20, 1e+21], "seebeck_coefficient_microvolt_per_K": {"300 K": [-636, -439, -248, -60], "600 K": [-694, -496, -298, -91], "900 K": [-709, -517, -317, -108]}, "seebeck_coefficient_with_scattering_by_density_of_states_microvolt_per_K": {"300 K": [-566, -370, -198, -84], "600 K": [-688, -490, -297, -110], "900 K": [-717, -525, -327, -124]}, "seebeck_coefficient_by_axis_microvolt_per_K": {"best conducting": {"300 K": [-643, -445, -254, -62], "600 K": [-698, -499, -300, -92], "900 K": [-711, -518, -319, -110]}, "second": {"300 K": [-550, -352, -157, 20], "600 K": [-610, -411, -212, -10], "900 K": [-637, -440, -241, -34]}, "third": {"300 K": [-552, -354, -160, 24], "600 K": [-610, -411, -212, -4], "900 K": [-585, -438, -239, -29]}}, "conductivity_over_relaxation_time_1e18_per_ohm_m_s": {"300 K": [0.024, 0.24, 2.3, 20], "600 K": [0.021, 0.21, 2.1, 19], "900 K": [0.019, 0.19, 1.9, 17]}, "conductivity_over_relaxation_time_by_axis_1e18_per_ohm_m_s": {"best conducting": {"300 K": [0.066, 0.66, 6.5, 60], "600 K": [0.061, 0.61, 6.0, 55], "900 K": [0.056, 0.56, 5.6, 50]}, "second": {"300 K": [0.0035, 0.035, 0.28, 0.64], "600 K": [0.0015, 0.015, 0.14, 0.53], "900 K": [0.00097, 0.0096, 0.089, 0.44]}, "third": {"300 K": [0.0017, 0.017, 0.14, 0.31], "600 K": [0.00075, 0.0074, 0.067, 0.26], "900 K": [0.00048, 0.0046, 0.043, 0.21]}}, "undoped_seebeck_coefficient_microvolt_per_K": {"900 K": 128}, "undoped_seebeck_coefficient_with_scattering_by_density_of_states_microvolt_per_K": {"900 K": 70}, "undoped_seebeck_coefficient_by_axis_microvolt_per_K": {"best conducting": {"900 K": 103}, "second": {"900 K": 771}, "third": {"900 K": -424}}, "undoped_conductivity_over_relaxation_time_1e18_per_ohm_m_s": {"900 K": 0.0022}, "undoped_conductivity_over_relaxation_time_by_axis_1e18_per_ohm_m_s": {"best conducting": {"900 K": 0.0063}, "second": {"900 K": 0.0003}, "third": {"900 K": 6.4e-05}}, "undoped_carriers_of_each_sign_per_cm3": {"900 K": 5e+16}, "fermi_level_above_the_conduction_band_bottom_eV": {"300 K": [-0.12, -0.06, 0.0, 0.11], "600 K": [-0.3, -0.18, -0.06, 0.11], "900 K": [-0.49, -0.31, -0.13, 0.1]}, "conductivity_mass_in_electron_masses": {"300 K": [1.2, 1.2, 1.2, 1.4], "600 K": [1.3, 1.3, 1.4, 1.5], "900 K": [1.5, 1.5, 1.5, 1.7]}, "seebeck_mass_in_electron_masses": {"300 K": [3.0, 3.0, 3.1, 2.0], "600 K": [2.4, 2.4, 2.3, 1.6], "900 K": [1.9, 1.9, 1.8, 1.3]}, "highest_power_factor_over_relaxation_time_1e10_W_per_m_K2_s": {"300 K": 18, "600 K": 25, "900 K": 28}, "doping_at_that_power_factor_per_cm3": {"300 K": 3e+20, "600 K": 4e+20, "900 K": 4e+20}, "seebeck_coefficient_at_that_power_factor_microvolt_per_K": {"300 K": -167, "600 K": -187, "900 K": -192}, "gap_of_these_bands_eV": 1.44}, "structure": {"cell": {"a": 11.555, "b": 8.312, "c": 6.493, "beta": 93.18}, "sites": [["K", "8f", 0.1576, 0.1659, 0.2234], ["Ti", "4e", 0, 0.5849, 0.25], ["S", "4e", 0, 0.8505, 0.25], ["S", "8f", 0.1398, 0.4862, 0.4999]], "relaxed_in": "r²SCAN+rVV10", "starting_structure": "a calculated one from the Materials Project"}, "ground_state": {"method": "r²SCAN+rVV10", "program": "dft", "energy_above_hull_meV_per_atom": 0, "magnetic_order": "none"}, "notes_on_the_results": {"notes": ["The bands have a gap of 1.44 eV, against a gap of 1.44 eV without spin–orbit coupling.", "Within 0.3 eV of their bottom, the conduction bands have minima at the zone-boundary point k = (1, 0, 0) (one valley). Here k is in the reciprocal axes of the conventional cell. Valleys with a barrier of under 15 meV between them count as one.", "The undoped values hang on the gap, and the coefficient above all on the assumption that electrons and holes have the same relaxation time. At 900 K they hold only for a perfect crystal, since a real one's defects can outnumber so few carriers. At 300 and 600 K the gap is too wide for the sums to give them.", "The values without an axis are for grains of all orientations side by side. In so low a symmetry the axes are the conductivity's principal ones, which are found anew at each doping and temperature. It can conduct under 5% as well along the second and along the third as it does at best, so the coefficient there is of little use, and a few carriers of the other sign can set it."]}, "run_times": {"this_property": ["r²SCAN single point, 2 runs (12 atoms): 10 s (30 k-points) and 11 s (144 k-points) on 4 vCPUs (AMD EPYC).", "r²SCAN single point with band energies (12 atoms, 30 k-points, bands at 75 k-points): 8 s on 16 vCPUs (AMD EPYC).", "r²SCAN single point with band energies (12 atoms, 30 k-points, bands at 5 k-points): 9 s on 4 vCPUs (AMD EPYC).", "r²SCAN+SOC single point with band energies, 3 runs (12 atoms, 30 k-points): from 23 s (bands at 43 k-points) to 43 s (bands at 98 k-points) on 16 vCPUs (Intel Xeon), summing to 90 s.", "BoltzTraP2, band interpolation and Boltzmann transport (12 atoms, 12 bands, 223 irreducible k-points): 4 s on 4 vCPUs (AMD EPYC).", "BoltzTraP2, band interpolation and search for valleys (12 atoms, 12 bands, 223 irreducible k-points): 2 s on 4 vCPUs (AMD EPYC).", "Together these used 29 vCPU-minutes."]}}